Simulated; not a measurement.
{"property": "how strain changes a hop's barrier", "host": "monoclinic HfO2", "formula": "HfO2", "defect": "an interstitial Si", "symbol": "Si_i", "method": "Plane-wave PAW DFT, in a supercell of 144 sites with one k-point away from Γ, Gaussian smearing of 0.01 eV and no symmetry, at 0 K and without vibrations, dispersion or spin–orbit coupling. The starts are the lowest form and the highest saddle of the lowest path for long-range travel that a search with elastic bands had found in r²SCAN, without strain and with an older build. r²SCAN relaxed the atoms to 0.005 eV/Å without strain, and to 0.01 at each strain of the series. The saddle, to twice those forces, came from a minimum-mode search that tested its curvature and order once but not its ends, and was mostly followed by relaxations across that mode and our own Newton steps along it. HSE06 and PBEsol each moved the atoms again, without strain. Each method has its own lattice and elastic constants, and its cutoff's middle is 570 eV in r²SCAN, 510 eV in HSE06 and 510 eV in PBEsol. Each relaxed cell was searched for lower electronic states. A strained one starts from the unstrained structure and magnetic order, so another form may come lower under strain. Dipoles come from the stress less the perfect supercell's, averaged over the defect's own symmetry. Charged formation energies have Kumagai and Oba's correction, with r²SCAN's static permittivity and its slope in the strain. Their dipoles take the band edge's own slope, in place of the program's estimated offset. A barrier is a plain difference of energies.", "known_error": "This kind missed its check against measurements. The main methods missed five measured migration volumes, all small, by 93% of their mean size on average. Only one was in a host with a gap, germanium, where r²SCAN has the right sign but over twice the size. No saddle's anisotropy was checked. A migration volume can depend on the supercell's size, mostly in oxides and Ge. In r²SCAN a larger supercell changed 13 of 77 migration volumes by over 10% and 0.5 Å³, with a median of 19% among those. Ten of them were among the 32 in oxides, and two among the five in Ge.", "definitions": "Strain and stress are positive in tension. The conventional cell's a lies along x and its b in the plane of x and y, and tensors are listed as xx, yy, zz, yz, xz and xy. The elastic dipole is minus the formation energy's slope in the strain, with the atoms' chemical potentials fixed. The relaxation volume is that energy's slope in the pressure, where 1 Å³ is 6.24 meV/GPa. It's the crystal's change of volume at a fixed number of sites. An atom's listed neighbours are only its nearest, and may leave out bonds that are over about a tenth longer. A charged defect's values depend on where its electrons go, and have the Fermi level tied to the valence band's top unless they name the conduction band. Where a strain splits either edge, dipoles and slopes take its mean. The barrier is the saddle's energy over the lowest form's, which needn't lie beside it, and leaves out the defect's formation. The migration dipole is the saddle's less the mean over the lowest form's orientations, and a positive migration volume means that pressure raises the barrier. Under biaxial strain the crystal is a film on the named plane with a free face, and under uniaxial stress a bar along the named direction with free sides, both by linear elasticity.", "notes": ["This charge needn't be the stable one at a given Fermi level.", "Without strain, one such path runs only within one plane, or any equivalent one, and the search found none as low that spreads further.", "In r²SCAN the correction for the charge's images gives +4 Å³ of the relaxation volume of the lowest form, which is less sure for that.", "In r²SCAN the correction for the charge's images gives +4 Å³ of the relaxation volume of the saddle, which is less sure for that."], "host_crystal": {"space_group": "P2_1/c", "a_b_c_Å": {"r²SCAN": [5.113, 5.182, 5.295], "HSE06": [5.127, 5.174, 5.302], "PBEsol": [5.096, 5.177, 5.271]}, "β_in_r²SCAN_degrees": 99.5, "volume_per_atom_Å3": {"r²SCAN": 11.53, "HSE06": 11.56, "PBEsol": 11.43}, "bulk_modulus_GPa": {"r²SCAN": 195, "HSE06": 209, "PBEsol": 185}, "elastic_constants_in_r²SCAN_GPa": {"C11": 346, "C12": 180, "C13": 97, "C15": 48, "C22": 431, "C23": 173, "C25": -9, "C33": 280, "C35": 8, "C44": 96, "C46": -11, "C55": 100, "C66": 142}, "band_gap_eV": {"r²SCAN": 4.59, "HSE06": 5.72, "PBEsol": 3.97}, "gap_under_pressure_meV_per_GPa": {"r²SCAN": 5.4, "HSE06": 0.4, "PBEsol": 9.3}}, "lowest_form": {"charge": 4, "net_spin_μB": 0, "structure_in_r²SCAN": {"point_group_within_0.1_Å": "1", "in_words": "One Si lies between the sites, with 5 O at 1.70 to 1.78 Å. The host's other largest moves are O by 0.57 Å, Hf by 0.44 Å, O by 0.38 Å and O by 0.35 Å.", "nearest_atoms_Å": ["Si 0.00 0.00 0.00", "O -0.79 -1.34 0.69", "O -0.19 0.85 1.47", "O 1.57 -0.68 -0.05", "O -0.41 -0.53 -1.60", "O 0.17 1.61 -0.74", "Hf 1.70 0.57 -1.86"]}, "Bader_charges_and_volumes_in_r²SCAN": "Si +3.29 e and 2.7 Å³; the perfect host's Hf +2.73 e and 9.8 Å³; the perfect host's O -1.36 e and 12.4 Å³", "elastic_dipole_eV": {"r²SCAN": [5.8, 17.9, 10.6, -1.3, -3.5, 9.2], "HSE06": [7.4, 17.5, 14.4, -1.6, -4.0, 8.9], "PBEsol": [3.6, 17.9, 8.0, -0.9, -2.4, 9.1]}, "relaxation_volume_Å3": {"r²SCAN": 8.1, "HSE06": 9.7, "PBEsol": 6.5}, "relaxation_volume_with_the_Fermi_level_at_the_conduction_band_Å3": {"r²SCAN": 11.6, "HSE06": 10.0, "PBEsol": 12.4}}, "saddle": {"charge": 4, "net_spin_μB": 0, "structure_in_r²SCAN": {"point_group_within_0.1_Å": "1", "in_words": "One Si lies between the sites, with 3 O at 1.59 to 1.61 Å and 1 O at 1.87 Å. The host's other largest moves are O by 0.60 Å, O by 0.49 Å, Hf by 0.41 Å and O by 0.40 Å.", "nearest_atoms_Å": ["Si 0.00 0.00 0.00", "O 0.62 -0.59 1.33", "O -1.60 -0.11 -0.11", "O 1.00 0.63 -1.10", "O -0.06 1.75 0.65", "O 0.28 -1.72 -1.49", "Hf -0.87 1.86 -1.52"]}, "Bader_charges_and_volumes_in_r²SCAN": "Si +3.24 e and 2.8 Å³", "elastic_dipole_eV": {"r²SCAN": [1.1, 29.6, 5.6, -10.7, 7.0, 6.2], "HSE06": [2.6, 30.3, 10.0, -11.0, 6.3, 5.9], "PBEsol": [0.3, 28.6, 3.8, -10.0, 7.5, 6.0]}, "relaxation_volume_Å3": {"r²SCAN": 3.0, "HSE06": 6.5, "PBEsol": 1.5}, "relaxation_volume_with_the_Fermi_level_at_the_conduction_band_Å3": {"r²SCAN": 6.5, "HSE06": 6.7, "PBEsol": 7.5}}, "hop": {"largest_moves_between_its_ends": "Si by (0.3, -1.4, -0.7) Å", "barrier_eV": {"r²SCAN": 2.36, "HSE06": 2.51, "PBEsol": 2.28}, "migration_dipole_eV": {"r²SCAN": [-4.7, 11.8, -5.0, -10.7, 10.5, 6.2], "HSE06": [-4.7, 12.8, -4.4, -11.0, 10.3, 5.9], "PBEsol": [-3.3, 10.6, -4.3, -10.0, 9.9, 6.0]}, "migration_volume_Å3": {"r²SCAN": -5.1, "HSE06": -3.3, "PBEsol": -4.9}, "slopes_of_the_barrier": {"meV_per_%_of_biaxial_strain": {"(0 0 1)": {"r²SCAN": -86, "HSE06": -86, "PBEsol": -85}}, "meV_per_%_of_strain_under_uniaxial_stress": {"[1 0 0]": {"r²SCAN": 142, "HSE06": 141, "PBEsol": 122}}}, "classical_rates_with_an_assumed_prefactor_of_1e13_per_s": {"at_400_°C": {"log10_of_hops_per_s": {"r²SCAN": -4.7, "HSE06": -5.8, "PBEsol": -4.0}, "factor_at_1_GPa_of_pressure": {"r²SCAN": 1.7, "HSE06": 1.4, "PBEsol": 1.7}, "range_of_the_methods_in_decades": 1.7}, "at_1000_°C": {"log10_of_hops_per_s": {"r²SCAN": 3.7, "HSE06": 3.1, "PBEsol": 4.0}, "factor_at_1_GPa_of_pressure": {"r²SCAN": 1.3, "HSE06": 1.2, "PBEsol": 1.3}, "range_of_the_methods_in_decades": 0.9}}}, "agreement_of_the_methods": "Each of the defect's volumes and slopes has 3 methods. Of the 7 that aren't close to zero, they agree on every sign, and their range is a median 20% of the largest size.", "series_in_r²SCAN": {"hydrostatic_pressure": {"volume_change_%": [-1.5, 0.0, 1.5], "pressure_GPa": [2.81, 0.0, -3.03], "lowest_form": {"mean_distance_from_Si_to_its_5_nearest_O_Å": [1.725, 1.727, 1.729]}, "saddle": {"mean_distance_from_Si_to_its_3_nearest_O_Å": [1.604, 1.605, 1.604]}, "barrier_eV": [2.263, 2.362, 2.446]}, "biaxial_strain_on_(0 0 1)": {"strain_%": [-2.0, -1.0, 0.0, 1.0, 2.0], "stress_GPa": [-8.93, -4.41, 0.0, 4.25, 8.31], "volume_change_per_unit_strain": 1.05, "lowest_form": {"mean_distance_from_Si_to_its_5_nearest_O_Å": [1.723, 1.725, 1.727, 1.728, 1.73]}, "saddle": {"mean_distance_from_Si_to_its_3_nearest_O_Å": [1.599, 1.602, 1.605, 1.608, 1.612]}, "barrier_eV": [2.522, 2.443, 2.362, 2.27, 2.159]}, "uniaxial_stress_along_[1 0 0]": {"strain_%": [-1.0, 0.0, 1.0], "stress_GPa": [-2.36, 0.0, 2.48], "volume_change_per_unit_strain": 0.52, "lowest_form": {"mean_distance_from_Si_to_its_5_nearest_O_Å": [1.728, 1.727, 1.726]}, "saddle": {"mean_distance_from_Si_to_its_3_nearest_O_Å": [1.605, 1.605, 1.604]}, "barrier_eV": [2.219, 2.362, 2.503]}}, "run_times": ["r²SCAN relaxation and search for lower states of the perfect supercell, in the DFT code (144 atoms): 178 s on 16 vCPUs (AMD EPYC).", "r²SCAN relaxation and search for lower states, in the DFT code (145 atoms): 156 s on 16 vCPUs (AMD EPYC).", "r²SCAN relaxations and searches for lower states under strain of the perfect supercell, in the DFT code, 3 runs (144 atoms): 237 to 475 s each on 16 vCPUs (AMD EPYC).", "r²SCAN relaxations and searches for lower states under strain, in the DFT code (145 atoms): 1,101 s on 16 vCPUs (AMD EPYC).", "r²SCAN saddle search and search for lower states, in the DFT code (145 atoms): 635 s on 16 vCPUs (AMD EPYC).", "r²SCAN saddle searches and searches for lower states under strain, in the DFT code (145 atoms): 1,289 s on 16 vCPUs (AMD EPYC).", "HSE06 relaxation and search for lower states of the perfect supercell, in the DFT code (144 atoms): 42 s on one H200.", "HSE06 relaxation and search for lower states, in the DFT code (145 atoms): 46 s on one H200.", "HSE06 saddle search and search for lower states, in the DFT code (145 atoms): 49 s on one H200.", "PBEsol relaxation and search for lower states of the perfect supercell, in the DFT code (144 atoms): 105 s on 8 vCPUs (AMD EPYC).", "PBEsol relaxation and search for lower states, in the DFT code (145 atoms): 119 s on 8 vCPUs (AMD EPYC).", "PBEsol saddle search and search for lower states, in the DFT code (145 atoms): 177 s on 8 vCPUs (AMD EPYC)."]}